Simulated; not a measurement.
{"formula": "YbTe", "space_group": "Fm-3m", "property": "relaxed structure and ground state", "method": {"name": "rev-vdW-DF2", "program": "VASP 6.6.1", "in_general": "The crystal is relaxed with density functional theory in VASP, a plane-wave PAW code, using rev-vdW-DF2, a nonlocal van der Waals functional, with spin. DFT starts from a learned potential's guess (PET-MAD or PET-OMat) where that lies near the starting structure, and from the starting structure too where the guess goes far. A few collinear magnetic orders are tried wherever a moment survives, and the relaxation keeps the starting symmetry unless such an order lowers it. All this is at 0 K, for perfectly ordered crystals, without zero-point energy, spin–orbit coupling or a Hubbard U. VASP gives the energies, forces and stresses, and our own optimiser moves the atoms and the cell, with the stress corrected for the finite cutoff."}, "caution": "Some of these results are doubtful; see the notes after them.", "values": {"volume_Å3_per_atom": 30.23, "density_g_per_cm3": 8.26, "formation_energy_eV_per_atom": -1.552, "band_gap_eV": 0.0, "magnetic_order": "none"}, "structure": {"cell": {"a": 6.231}, "sites": [["Yb", "4a", 0, 0, 0], ["Te", "4b", 0.5, 0.5, 0.5]], "relaxed_in": "rev-vdW-DF2", "starting_structure": "a measured one from the Crystallography Open Database", "before_relaxation": {"space_group": "Fm-3m", "cell": {"a": 6.366}, "sites": [["Yb", "4a", 0, 0, 0], ["Te", "4b", 0.5, 0.5, 0.5]]}}, "measured": ["Measured at an unlisted temperature: a = 6.366 Å (Colloques Internationaux du Centre National de la Recherche Scientifique 157, 397, 1967; COD 1540129). The relaxed volume is 6.2% smaller."], "notes_on_the_results": {"notes": ["Relaxed YbTe: space group Fm-3m, 2 atoms in the primitive cell, 30.23 Å³ per atom, 8.26 g/cm³", "Neighbours: Yb has 6 Te at 3.12 Å [YbTe₆ octahedron]. Te has 6 Yb at 3.12 Å.", "Formation energy: −1.552 eV per atom, from fcc Yb (space group Fm-3m) and trigonal Te (space group P3_121).", "Magnetism: no moments. No lower state came from starting with parallel spins.", "Band gap (rev-vdW-DF2): none, as the valence and conduction bands overlap, by at least 0.19 eV. The density of states at the Fermi level, averaged over about 0.1 eV, is 0.46 per eV per atom. But rev-vdW-DF2 puts ytterbium's filled 4f states too high, which often closes a gap. The electrons here nearly fill whole bands, so the real crystal may well be a semiconductor."], "on_the_method": {"caveats": ["The density of states at the Fermi level, averaged over about 0.1 eV, is 0.46 per eV per atom. But rev-vdW-DF2 puts ytterbium's filled 4f states too high, which often closes a gap."]}}, "run_times": {"this_calculation": ["VASP, rev-vdW-DF2 single point, 3 runs (2 atoms, light settings): from 17 s (4×4×4 k-mesh, spin-polarised) to 22 s (9×9×9 k-mesh, spin-polarised) on 16 vCPUs, summing to 58 s.", "The learned potential PET-OMat, finite-difference Hessian to precondition DFT's relaxation, 2 runs (2 atoms): 6 to 9 s each on 4 vCPUs (AMD EPYC).", "VASP, rev-vdW-DF2 relaxation, 2 runs (2 atoms): 70 s (12×12×12 k-mesh, 4 steps) and 1.7 min (9×9×9 k-mesh, 5 steps) on 16 vCPUs (AMD EPYC).", "VASP, rev-vdW-DF2 single point with band energies (2 atoms, 9×9×9 k-mesh, bands at 72 k-points): 34 s on 16 vCPUs (AMD EPYC).", "Together these used 72 vCPU-minutes."]}}